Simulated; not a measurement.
{"formula": "Cd2ZnO3", "space_group": "Imm2", "property": "point defect", "of": {"defect": "Cl on O's site", "site": ["O", "2b", 0, 0.5, 0.7157]}, "method": {"name": "r²SCAN supercell at one k-point, searched from several starting structures in PBEsol, relaxed in VASP, given its energies by single points in our DFT code, corrected for its size, and set against HSE06's band edges", "program": "VASP 6.6.1 for the supercells' structures, with our DFT code for their energies, our DFT code for the band edges and the permittivity, and pydefect 0.10.1 for the correction", "known_error": "Twenty donors' levels were 0.15 eV from measured ones on average, but the seven deeper than 0.1 eV were 0.4 off and the worst 1.4; formation energies were 0.5 eV off for Schottky and Frenkel pairs, nearly all in halides, and a like calculation of neutral oxygen vacancies was 0.8 eV off. All those tests but the oxygen vacancies' had VASP's energies for the supercells, and not our DFT code's. The cells weren't relaxed again in our DFT code, which would usually change the energies only slightly."}, "notes": ["The remaining notes are on the crystal's structure and ground state.", "The gap of an oxide of Zn, Cd, In or tetravalent Sn in r²SCAN is often half the real one."], "caution": "Some of these results are doubtful; see the notes after them.", "structure": {"cell": {"a": 3.42, "b": 10.414, "c": 4.924}, "sites": [["Cd", "4d", 0, 0.3369, 0], ["Zn", "2a", 0, 0, 0.0044], ["O", "2b", 0, 0.5, 0.7157], ["O", "4d", 0, 0.1548, 0.7773]], "relaxed_in": "r²SCAN", "starting_structure": "a calculated one from the Alexandria database"}, "values": {"host_band_gap_eV": 1.26, "stable_charges": [1, 0], "further_charges_may_be_stable": true, "transition_levels": [{"charges": "+1/0", "above_valence_band_eV": 1.25, "below_conduction_band_eV": 0.01, "kind": "shallow donor"}], "formation_energy_with_fermi_level_at_valence_band_top_eV": {"+1": -1.56, "0": -0.31}, "formation_energy_with_fermi_level_in_mid_gap_eV": -0.93, "growth_for_these_energies": {"favours_the_defect": "most", "chemical_potentials_from_elements_at_0_K_eV": {"Cl": -2.08, "O": -2.51}, "in_equilibrium_with": ["the phases into which the crystal would decompose, in its place", "elemental Cd", "solid CdO from the Materials Project", "solid Cd₃O₂Cl₂ from the Materials Project"]}}, "ground_state": {"method": "r²SCAN", "program": "our DFT code", "energy_above_hull_meV_per_atom": 77, "magnetic_order": "none"}, "notes_on_the_results": {"notes": ["Its formation energy is below zero at every Fermi level, so either the crystal takes up this defect in bulk, or a competing phase that would limit it isn't listed.", "Charges from +1 to −1 were calculated, in a supercell of 54 atoms whose images lie 10.3 Å apart. There, at one mean-value k-point, away from Γ, VASP relaxed eleven defect structures with PBEsol, and then, with r²SCAN, the best at each charge that the defect held. A relaxation stops, often at its first step in the second functional, once it is predicted to gain under 4 meV more in the first or 8 meV in the second, and that gain is counted. One that runs out of steps may have up to 50 meV left. The size correction (after Kumagai and Oba) uses a static permittivity of 11.1 to 11.8 by axis, from our DFT code's perturbation theory with r²SCAN. That functional gives this crystal a direct gap of only 0.23 eV, so the permittivity is a rough one, from a coarse k-mesh that avoids the points of high symmetry. Of two sites it is on the one that is lowest at a charge of +1, by 0.12 eV in PBEsol. Its other charges were started only there, and on another site its levels may differ.", "Aligned by the mean electrostatic potential, HSE06's valence-band top lies 0.74 eV below r²SCAN's, and its conduction-band bottom 0.31 eV above r²SCAN's, whose gap is 0.22 eV with the supercell's settings. Unless it is said below, a deep level stays put while those edges move, so its depth changes by that edge's shift.", "The formation energies and levels are from single points in our DFT code with r²SCAN, at the same k-point, on the structures that VASP relaxed: the perfect cell's and the defect's at a charge of +1. The elements' energies are our DFT code's too, as the chemical potentials are. The structures, the spins, the orbitals that decide which states count and the band masses are VASP's. So are r²SCAN's own gap and band edges above.", "The level (+1/0) is shallow: no deeper state of its electron was found by a search that began in PBEsol, and a hydrogen-like model with a calculated band mass of 0.1 free-electron masses binds it by roughly 0.011 eV.", "At a charge of +1, it has 2 Zn at 2.41 Å and 2 Cd at 2.56 Å, where O had 2 Zn at 2.00 Å and 2 Cd at 2.20 Å.", "These energies put the crystal 77 meV per atom above its competing phases of other formulas, so it is taken as level with them, which narrows the chemical potentials' range or fixes them.", "At a charge of −1 the extra electrons spread widely from each of the search's usual starting structures that settled in PBEsol, whose conduction band lies too low. So four distorted starting structures were relaxed again at a k-point where that band lies 0.87 eV higher. None gave a settled structure with those electrons localised in the gap. A DX centre isn't ruled out.", "Cl₂ and O₂ are taken as no richer than at 1000 K and 1 bar, and all else is at 0 K. No growth is in equilibrium with so unstable a crystal. Its own atoms' chemical potentials are on average 0.08 eV higher than those that are used, and one element's may be many times that, which would shift the formation energies, but not the levels. The supercell's shape and volume were held, and the strain around this Cl reaches its images, so the formation energies may be too high or too low.", "With so narrow a gap in r²SCAN the bands are far from parabolic, so the band mass is rough, and so is a shallow level's depth. Only the nearest neighbours are listed, so longer bonds may be left out."]}, "run_times": {"this_property": ["Our DFT code, r²SCAN single point (6 atoms, 120 k-points): 5 s on 4 vCPUs (Intel Xeon 6975P-C).", "Our DFT code, HSE06 single point (6 atoms, 243 k-points): 35 s on 16 vCPUs (AMD EPYC).", "Our DFT code, r²SCAN single point with band energies (6 atoms, 243 k-points, bands at 4 k-points): 11 s on 4 vCPUs (Intel Xeon 6975P-C).", "Our DFT code, r²SCAN DFPT permittivity and Born charges with their ground state (6 atoms, 135 k-points): 6.2 min on 4 vCPUs (AMD EPYC 7R32).", "Our DFT code, r²SCAN DFPT Γ-point phonons with their ground state (6 atoms, 135 k-points): 12 min on 4 vCPUs (Intel Xeon 6975P-C).", "pydefect, finite-size charge corrections, 10 runs: 2 to 3 s each on 4 vCPUs (AMD EPYC), summing to 27 s.", "Our DFT code, r²SCAN single point, 2 runs (54 atoms, 1 k-point): 21 s and 39 s (charged cell) on 4 vCPUs (Intel Xeon).", "Its runs, timed or not, include those on the perfect crystal, and any on an element, but not those behind its hull of competing phases."]}}